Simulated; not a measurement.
{"reaction": "[SiO(OH)₃]⁻ + C₂H₅NO₂ ⇌ [Si(C₂H₄NO₂)(OH)₄]⁻", "what": "Exchange of hydroxide, oxide or water for C₂H₅NO₂, to give Si(IV) with 1 × glycinate, at a net charge of −1", "ligand": {"name": "glycinate", "as_a_neutral_molecule": "C₂H₅NO₂", "SMILES_without_its_movable_protons,_and_with_its_donors_numbered": "[NH2:1]CC([O-:2])=[O:3]"}, "about": "An equilibrium in water at 25 °C and infinite dilution, of the sort that decides what wet etches, cleans and polishes dissolve and keep in solution. A complex here has one central atom, and is given in its lowest form found, with whatever number of bound waters that has. Ions and ligands are crossed to fill series, so many of these species would really precipitate, polymerise or react further, or form too slowly to be seen, and none of that is considered.", "series": ["Exchange of hydroxide, oxide or water for C₂H₅NO₂, to give M(IV) with 1 × glycinate, at a net charge of −1", "Exchange of hydroxide, oxide or water for L, with a charge of 0, to give Si(IV) with 1 × L, at a net charge of −1", "Exchange of hydroxide, oxide or water for C₂H₅NO₂, to give Si(IV) with n × glycinate, at a net charge of −1", "Exchange of hydroxide, oxide or water for C₂H₅NO₂, to give Si(IV) with 1 × glycinate, at a net charge of q"], "method": {"solvent": "There are two models of the water, both inside a continuum. The fuller one gives each solute 12 explicit outer waters, beyond any that are bound to its centre. The other has no outer waters. The continuum has no hydrogen bonds, and hydrates small or highly charged ions too weakly, so without outer waters a reaction that neutralises charge is often too favourable by many powers of ten.", "structures": "The learned potential OrbMol-v2, with a cheap continuum and corrections from DFT, searched the number of bound waters, the donors, the protons' places, the shape and the conformation. The lowest forms were then relaxed in B3LYP-D4 by PySCF, in C-PCM water with SMD's radii, with def2-SVP on H to F, def2-TZVP on heavier atoms (less the main groups' f functions), and diffuse functions on N, chalcogens and halogens. They were ranked by their free energy in ωB97M-V, the main method, less 8 kJ/mol for each bound water, which is our estimate of its gain from outer waters. The lowest was given outer waters, as were any close second and any likely form with one or two more bound waters, which may last only among outer ones. The lowest of those was then taken, by that method and the potential's vibrations, or by DFT's own where those were in doubt. It's used in every method. The model with no outer waters uses the form from which that cluster was begun, which needn't be its own lowest. Except under its clusters, a species is described below as it is with no outer waters.", "outer_waters": "The learned potential searched about 250 arrangements of the outer waters on that form, and B3LYP-D4 relaxed the whole of the likeliest cluster in which the solute keeps its protons and ligands. Its vibrations are from one-sided differences of DFT's forces, less the potential's estimate of their anharmonic error. A solute X has the chemical potential of X(H₂O)₁₂, less that of (H₂O)₁₂ at a twelfth of the liquid's concentration. One minimum so stands for the liquid's many arrangements. Bound waters may come off as it relaxes, which leaves more than 12 outer ones, and those further ones are subtracted at water's own chemical potential. The solute's conformation isn't searched again among the waters, so it may keep an inner hydrogen bond that they would really open. A free ligand, or an ion with only water's ligands, usually has the mean of two or three independent searches. Any CCSD(T) value with outer waters is ωB97M-V's, plus what CCSD(T) changes in the reaction without them, in which each proton is for this counted as H₃O⁺ less H₂O. There is none if a species has another form among the waters.", "free_energies": "All methods share the terms for nuclear motion: a rigid rotor with B3LYP-D4's unscaled harmonic vibrations, from differences of its forces, with Grimme's free-rotor entropy for modes under about 100 cm⁻¹. Small imaginary wavenumbers, which waters' nearly free turns often give, count as real. The terms include the spin's multiplicity and the symmetry number, which for a complex and its clusters is that of its donors on the nearest ideal polyhedron, halved if it's chiral and its ligand isn't. A linear complex has the whole molecule's, if that is larger. Other forms, conformers and orbital degeneracy aren't counted. Solutes are at 1 mol/L, and water is the pure liquid.", "energies": "Final energies are single points by PySCF, in the def2-TZVPD basis with density fitting, in SMD's continuum of water at 25 °C, with SMD18's radii for Br and I and at least 2 Å for each metal. Elements past Kr have def2's scalar-relativistic core potentials, and there is no other relativity, no spin–orbit coupling and no counterpoise correction. The second continuum is C-PCM, with 1.2 times the van der Waals radii (1.32 Å for H, and at least 2.4 Å for metals) and no surface tensions. The values in a vacuum are on the same structures. There most ions with two or more negative charges don't bind their last electrons, which only the basis holds in. CCSD(T) is a composite estimate of its basis limit in a vacuum, with ωB97M-V's solvation energy added: Hartree–Fock in quadruple zeta, MP2's correlation extrapolated from triple and quadruple zeta (both by PySCF), and Psi4's DLPNO-CCSD(T) less its local MP2 in triple zeta, with its normal cut-offs, but for a tight one on pairs and looser ones on triples. The bases are jun-cc-pV(n+d)Z for H, B to F and Al to Cl, cc-pwCVnZ for the d block, and aug-cc-pwCVnZ less its highest diffuse shell for the heavier p block, with core potentials from Cu on. The d block's outer cores and the heavier p block's d shells are correlated, and other cores are frozen. On 14 small reactions of ours, the local approximation was 0.014 eV (0.6% of their mean size) from canonical CCSD(T) on average, and at most 0.04 eV (3%), and bound every complex a little too weakly.", "water": "With outer waters, a water molecule's chemical potential is the step from (H₂O)₁₂ to (H₂O)₁₃, by the means of about 16 searches of each. Without them, it's that of one molecule in the continuum, at 55.34 mol/L.", "properties": "Charges, spins and Wiberg's bond orders are of ωB97M-V's orbitals in SMD, in intrinsic atomic orbitals that are built on the free atoms' Hartree–Fock orbitals. The frontier levels are that calculation's too, where the lowest empty one is often a diffuse state, and the dipole is about the centre of mass.", "tests": "Of 464 species that were searched again with twice the starts, 13 came out over 14 kJ/mol lower with outer waters, which is 2.5 powers of ten in a constant, and 13 as much higher. The largest fall was 25 kJ/mol. Of 925 searches of outer waters on ions that had several, 1 ended over 25 kJ/mol above their middle one, or the lower of two. Such a stray is left out, but wouldn't be noticed in a complex with a ligand, which nearly always has only one. In 189 reactions with no outer waters, ωB97M-V/def2-QZVPPD was 2.9 kJ/mol from the main method on average (4.2% of their free energies' mean size). In 189 reactions with no outer waters, ωB97M-V by Psi4 was 0.9 kJ/mol from the main method on average (1.3% of their free energies' mean size).", "runs": "The runs below include those on rival forms, whose warnings needn't apply to the forms that are used."}, "results": [{"model": "with 12 outer waters", "equation": "[SiO(OH)₃]⁻ + C₂H₅NO₂ ⇌ [Si(C₂H₄NO₂)(OH)₄]⁻", "known_error": "We found too few measured constants of this sort to check it. As a rough guide, this is the check of our binding constants. Against 553 binding constants that were measured, or follow from measured constants, ωB97M-V's values with 12 outer waters were 2.5 powers of ten off on average (50% of their mean size), with a mean error of +1.8.", "scatter": "Independent searches of one solute's outer waters scatter by about 6 kJ/mol, which here is a standard deviation of about 1.4 in the value.", "log₁₀ K of exchange": {"ωB97M-V": -7.0, "PBE0-D3(BJ)": -8.3, "r²SCAN-D4": -9.3, "CCSD(T)": -7.4}, "agreement": "The 4 methods agree in sign, and span 2.3, or 33% of ωB97M-V's value. They share the structures and the model of the water, whose errors aren't in that spread."}, {"model": "with no outer waters", "equation": "[SiO(OH)₃]⁻ + C₂H₅NO₂ ⇌ [Si(C₂H₄NO₂)(OH)₄]⁻", "known_error": "We found too few measured constants of this sort to check it. As a rough guide, this is the check of our binding constants. Against 553 binding constants that were measured, or follow from measured constants, ωB97M-V's values with no outer waters were 9.3 powers of ten off on average (185% of their mean size), with a mean error of +9.3.", "log₁₀ K of exchange": {"ωB97M-V": -1.0, "PBE0-D3(BJ)": -0.8, "r²SCAN-D4": -0.9, "LC-ωPBE-D3(BJ)": -1.0, "CCSD(T)": -1.3}, "agreement": "The 5 methods agree in sign, and span 0.5, or 50% of ωB97M-V's value. They share the structures and the model of the water, whose errors aren't in that spread.", "in_another_continuum": {"ωB97M-V in C-PCM": 3.3}}], "free_energy's_parts_kJ_per_mol": {"ωB97M-V energy in a vacuum": -279.4, "ωB97M-V SMD solvation": 227.4, "B3LYP-D4 nuclear motion, with spin and symmetry": 57.6, "total with no outer waters": 5.6, "ωB97M-V change to the model with outer waters": 34.6, "total with 12 outer waters": 40.2}, "species": [{"species": "[SiO(OH)₃]⁻", "spin": "singlet", "coordination_number": 4, "shape": "tetrahedral", "bonds_to_the_centre": [{"donor": "O", "B3LYP-D4_lengths_Å": [1.571], "ωB97M-V_bond_orders": [1.11]}, {"donor": "OH", "B3LYP-D4_lengths_Å": [1.67, 1.67, 1.68], "ωB97M-V_bond_orders": [0.67, 0.67, 0.66]}], "ωB97M-V_charges_e": {"Si": 1.86, "OH, on average": -0.54, "O": -1.24}, "most_positive_proton": {"on": "O", "ωB97M-V_charge_e": 0.41, "B3LYP-D4_bond_length_Å": 0.968}, "ωB97M-V_levels_eV": {"highest filled": -9.656, "lowest empty": 0.748}, "ωB97M-V_dipole_D": 3.57, "ωB97M-V_SMD_solvation_energy_kJ_per_mol": -329.1, "CCSD_T1_diagnostic": 0.0133, "B3LYP-D4_zero_point_energy_kJ_per_mol": 117.5, "symmetry_number": 3, "searched": {"relaxations by the learned potential": 264, "constitutions ranked by DFT": 7, "forms that DFT began to relax": 6}, "other_forms": [{"form": "[Si(OH)₅]⁻", "spin": "singlet", "shape": "trigonal bipyramidal", "donors": {"OH": 5}, "free_energy_above_it_with_no_outer_waters_kJ_per_mol": {"ωB97M-V": 16.2, "PBE0-D3(BJ)": 18.6, "r²SCAN-D4": 14.7, "LC-ωPBE-D3(BJ)": 17.8}}], "forms_compared_with_outer_waters": {"about": "Each is from its own search, and as DFT left it. Their free energies are by ωB97M-V and the learned potential's vibrations, and are unsure by about 10 kJ/mol. ", "forms": [{"form": "[SiO(OH)₃]⁻", "spin": "singlet", "shape": "tetrahedral", "donors": {"OH": 3, "O": 1}, "free_energy_kJ_per_mol": 0}, {"form": "[Si(OH)₅]⁻", "spin": "singlet", "shape": "trigonal bipyramidal", "donors": {"OH": 5}, "free_energy_kJ_per_mol": 39}]}, "its_clusters_with_outer_waters": [{"hydrogen_bonds_given_to_the_outer_waters": 3, "hydrogen_bonds_taken_from_them": 6, "ωB97M-V_charge_on_them_e": -0.25, "B3LYP-D4_bonds_to_the_centre_Å": {"O": [1.594], "OH": [1.651, 1.658, 1.659]}, "ωB97M-V_chemical_potential_less_that_with_no_outer_waters_kJ_per_mol": -25.1}, {"hydrogen_bonds_given_to_the_outer_waters": 3, "hydrogen_bonds_taken_from_them": 6, "ωB97M-V_charge_on_them_e": -0.25, "B3LYP-D4_bonds_to_the_centre_Å": {"O": [1.597], "OH": [1.651, 1.655, 1.659]}, "ωB97M-V_chemical_potential_less_that_with_no_outer_waters_kJ_per_mol": -25.3}]}, {"species": "C₂H₅NO₂", "spin": "singlet", "the_ligands'_movable_protons_are_on": {"amine N": 1}, "most_positive_proton": {"on": "N", "ωB97M-V_charge_e": 0.39, "B3LYP-D4_bond_length_Å": 1.029}, "ωB97M-V_most_negative_donor's_charge_e": -0.76, "ωB97M-V_levels_eV": {"highest filled": -9.966, "lowest empty": 1.012}, "ωB97M-V_dipole_D": 15.44, "ωB97M-V_SMD_solvation_energy_kJ_per_mol": -195.6, "CCSD_T1_diagnostic": 0.016, "B3LYP-D4_zero_point_energy_kJ_per_mol": 213.5, "symmetry_number": 1, "searched": {"relaxations by the learned potential": 264, "constitutions ranked by DFT": 4, "forms that DFT began to relax": 11}, "its_clusters_with_outer_waters": [{"hydrogen_bonds_given_to_the_outer_waters": 3, "hydrogen_bonds_taken_from_them": 3, "ωB97M-V_charge_on_them_e": -0.06, "ωB97M-V_chemical_potential_less_that_with_no_outer_waters_kJ_per_mol": -8.4}, {"hydrogen_bonds_given_to_the_outer_waters": 2, "hydrogen_bonds_taken_from_them": 3, "ωB97M-V_charge_on_them_e": -0.11, "ωB97M-V_chemical_potential_less_that_with_no_outer_waters_kJ_per_mol": -5.4}, {"hydrogen_bonds_given_to_the_outer_waters": 3, "hydrogen_bonds_taken_from_them": 5, "ωB97M-V_charge_on_them_e": -0.12, "ωB97M-V_chemical_potential_less_that_with_no_outer_waters_kJ_per_mol": -6.4}]}, {"species": "[Si(C₂H₄NO₂)(OH)₄]⁻", "spin": "singlet", "coordination_number": 5, "shape": "trigonal bipyramidal", "opposite_each_other": ["OH and amine N of C₂H₄NO₂"], "bonds_to_the_centre": [{"donor": "amine N of C₂H₄NO₂", "B3LYP-D4_lengths_Å": [2.066], "ωB97M-V_bond_orders": [0.36]}, {"donor": "OH", "B3LYP-D4_lengths_Å": [1.659, 1.678, 1.684, 1.73], "ωB97M-V_bond_orders": [0.73, 0.69, 0.68, 0.62]}], "ωB97M-V_charges_e": {"Si": 1.86, "C₂H₄NO₂": -0.65, "OH, on average": -0.55}, "most_positive_proton": {"on": "O", "ωB97M-V_charge_e": 0.406, "B3LYP-D4_bond_length_Å": 0.968}, "ωB97M-V_levels_eV": {"highest filled": -9.844, "lowest empty": 0.777}, "ωB97M-V_dipole_D": 10.86, "ωB97M-V_SMD_solvation_energy_kJ_per_mol": -297.3, "CCSD_T1_diagnostic": 0.0138, "B3LYP-D4_zero_point_energy_kJ_per_mol": 338.2, "symmetry_number": 3, "searched": {"relaxations by the learned potential": 704, "constitutions ranked by DFT": 44, "forms that DFT began to relax": 17}, "B3LYP-D4_harmonic_wavenumbers_cm⁻¹": "45 55 135 147 178 203 224 270 278 331 358 388 398 402 422 446 525 594 631 648 700 743 794 818 848 888 911 928 943 986 1084 1175 1178 1208 1312 1365 1414 1454 1570 1593 3074 3129 3290 3469 3532 3811 3816 3828", "B3LYP-D4_atoms_Å": "Si 0.000 0.000 0.000; N -1.686 -0.748 0.930; C -3.023 -0.146 0.734; C -3.760 -0.638 -0.518; O -4.952 -0.268 -0.640; O -3.130 -1.371 -1.337; H -1.742 -1.753 0.736; H -1.457 -0.686 1.926; H -2.918 0.947 0.668; H -3.664 -0.361 1.602; O 0.738 -1.244 0.864; O -0.657 -0.368 -1.479; O 1.447 0.690 -0.649; O -0.399 1.402 0.830; H 1.700 -1.244 0.761; H -1.541 -0.816 -1.477; H 1.784 0.239 -1.435; H 0.202 2.134 0.630", "its_clusters_with_outer_waters": [{"hydrogen_bonds_given_to_the_outer_waters": 3, "hydrogen_bonds_taken_from_them": 7, "ωB97M-V_charge_on_them_e": -0.34, "B3LYP-D4_bonds_to_the_centre_Å": {"amine N of C₂H₄NO₂": [2.045], "OH": [1.667, 1.68, 1.687, 1.724]}, "ωB97M-V_chemical_potential_less_that_with_no_outer_waters_kJ_per_mol": 2.7}], "the_first_cluster's_B3LYP-D4_atoms_Å": "Si 0.000 0.000 0.000; N -1.762 -0.908 0.503; C -3.015 -0.130 0.605; C -3.741 0.087 -0.721; O -4.827 0.707 -0.678; O -3.196 -0.364 -1.780; H -1.920 -1.698 -0.129; H -1.614 -1.349 1.424; H -2.798 0.854 1.044; H -3.718 -0.639 1.283; O 0.619 -1.562 0.159; O -0.674 0.433 -1.462; O 1.513 0.763 -0.319; O -0.254 0.875 1.412; H 1.581 -1.590 0.051; H -1.584 0.097 -1.654; H 1.887 0.704 -1.224; H 0.362 1.626 1.537; O -2.351 -2.932 -2.559; H -2.672 -2.059 -2.250; H -1.737 -2.722 -3.304; O 1.837 2.842 1.309; H 2.533 2.648 1.954; H 1.916 2.130 0.621; O -0.519 -3.911 -0.734; H -0.059 -3.086 -0.455; H -1.215 -3.596 -1.362; O -1.580 1.761 -5.291; H -1.617 1.626 -6.249; H -2.426 1.374 -4.941; O -3.813 0.611 -4.254; H -4.578 1.175 -4.005; H -3.572 0.204 -3.386; O 0.418 -0.614 3.677; H 1.314 -0.943 3.505; H 0.198 -0.065 2.888; O -5.877 1.938 -2.887; H -6.758 1.568 -3.047; H -5.537 1.453 -2.091; O 0.251 0.174 -3.987; H -0.069 0.276 -3.055; H -0.333 0.774 -4.514; O -1.722 -2.332 3.146; H -1.481 -3.179 2.706; H -0.882 -1.885 3.388; O -1.361 -4.698 1.732; H -0.688 -5.323 2.041; H -1.077 -4.449 0.813; O -0.591 -2.342 -4.612; H -0.237 -1.438 -4.401; H 0.180 -2.928 -4.572; O 2.690 0.735 -2.870; H 1.896 0.549 -3.427; H 3.274 -0.027 -3.004"}], "run_times": ["a search by a learned potential (OrbMol-v2, with a cheap continuum), with single points by B3LYP-D4 in C-PCM water in PySCF, 6 runs (3 to 21 atoms): 18 to 178 s each on 8 vCPUs (AMD EPYC, Intel Xeon).", "relaxation of the likeliest forms by B3LYP-D4 in C-PCM water, in PySCF, 4 runs (3 to 11 atoms): 17 to 200 s each on 4 vCPUs (AMD EPYC).", "a search by a learned potential (OrbMol-v2, with a cheap continuum), with single points and forces by B3LYP-D4 in C-PCM water in PySCF, 3 runs (14 to 21 atoms): 115 to 469 s each on 8 vCPUs (AMD EPYC).", "vibrations by B3LYP-D4 in C-PCM water, in PySCF, 4 runs (3 to 11 atoms): 5 to 208 s each on 4 vCPUs (AMD EPYC).", "def2-TZVPD single points in PySCF, in four functionals in SMD water, and in ωB97M-V also in C-PCM and a vacuum, 8 runs (3 to 18 atoms): 11 to 435 s each on 4 vCPUs (AMD EPYC, Intel Xeon).", "a search for forms with more bound waters by a learned potential (OrbMol-v2, with a cheap continuum), with single points by B3LYP-D4 in C-PCM water in PySCF, 2 runs (14 to 21 atoms): 29 to 47 s each on 8 vCPUs (AMD EPYC).", "a search of outer waters by a learned potential (OrbMol-v2, with a cheap continuum), 8 runs (44 to 54 atoms): 712 to 1,175 s each on 32 vCPUs (AMD EPYC).", "relaxation with outer waters by B3LYP-D4 in C-PCM water, in PySCF, 8 runs (44 to 54 atoms): 357 to 781 s each on 16 vCPUs (AMD EPYC).", "def2-TZVPD single points in PySCF, in three functionals in SMD water, 7 runs (44 to 47 atoms): 569 to 784 s each on 16 vCPUs (AMD EPYC, Intel Xeon).", "vibrations with outer waters by B3LYP-D4 in C-PCM water, in PySCF, 7 runs (44 to 54 atoms): 1,438 to 2,010 s each on 32 vCPUs (AMD EPYC, Intel Xeon).", "relaxation of the likeliest forms by B3LYP-D4 in C-PCM water, in PySCF, 2 runs (18 atoms): 360 to 396 s each on 8 vCPUs (AMD EPYC).", "vibrations by B3LYP-D4 in C-PCM water, in PySCF (18 atoms): 206 s on 16 vCPUs (AMD EPYC).", "def2-TZVPD single points in PySCF, in three functionals in SMD water (54 atoms): 627 s on 32 vCPUs (Intel Xeon)."]}